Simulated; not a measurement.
{"formula": "RbPdF5", "space_group": "Imma", "property": "refractive index and optical absorption", "method": {"name": "r²SCAN by independent particles, moved to HSE06's gap, without excitons, local fields, phonons or spin–orbit coupling", "program": "dft", "known_error": "In our tests on 54 crystals with direct gaps over 1.2 eV, it missed the refractive index measured below the gap by 3% on average, while Abbe numbers were about a quarter too high, and absorption near the edge was often only half the measured."}, "notes": ["The onsets share the error of HSE06's gap. We have no test on such crystals, and in our tests on nine compounds of Pd, Pt or Ir without moments, none an oxide, fluoride or chloride, HSE06 missed the measured gap by 0.3 eV on average, either way."], "caution": "Some of these results are doubtful; see the notes after them.", "structure": {"cell": {"a": 7.429, "b": 8.129, "c": 8.008}, "sites": [["Rb", "4e", 0, 0.25, 0.7216], ["Pd", "4c", 0.25, 0.25, 0.25], ["F", "4e", 0, 0.25, 0.3287], ["F", "8g", 0.25, 0.0158, 0.25], ["F", "8i", 0.1979, 0.25, 0.0174]], "relaxed_in": "r²SCAN", "starting_structure": "a calculated one from the Alexandria database"}, "values": {"refractive_index_at_long_wavelengths": 1.7, "electronic_permittivity": 2.88, "refractive_index_at_589_nm": 1.78, "refractive_index_at_589_nm_by_polarisation": {"along a": 1.84, "along b": 1.74, "along c": 1.75}, "birefringence_at_long_wavelengths": 0.044, "birefringence_at_589_nm": 0.106, "abbe_number": null, "onset_of_direct_absorption_at_1_per_μm_eV": 2.87, "onset_above_band_gap_eV": 0.78, "onset_of_direct_absorption_at_10_per_μm_eV": 2.96, "direct_absorption_at_589_nm_per_μm": 0, "efficiency_of_an_ideal_solar_cell_0.5_μm_thick_by_direct_absorption_percent": 8.8}, "ground_state": {"method": "r²SCAN", "program": "dft", "energy_above_hull_meV_per_atom": 68, "magnetic_order": "none"}, "notes_on_the_results": {"notes": ["Every transition is moved up by 1.62 eV, which makes the least direct gap 2.08 eV, as in HSE06. That is also its band gap.", "The transition across r²SCAN's least direct gap, at Γ, is forbidden or nearly so: its Kane energy 2|p|²/m is under 0.01 eV. No transition at that point up to 3.0 eV higher has a mean Kane energy of 1 eV.", "Direct absorption that is under 1 per μm, but can still matter in a thick piece, begins at the least direct gap of 2.08 eV.", "Some polarisation reaches 1 per μm at 2.36 eV, but from 2.49 to 2.85 eV none does, and only at 2.90 eV do they all. By axis, it is first reached at 2.86 eV along a, 2.36 eV along b and 2.39 eV along c. In between, the strongest absorption falls back to 0.55 per μm, at 2.64 eV.", "Up to 9 eV, the mean ε₂, smoothed by 0.1 eV, has 5 peaks, of which the lowest in energy and the most prominent are 1.2 at 3.1 eV, 1.9 at 5.2 eV, 2.7 at 6.2 eV and 7.9 at 7.2 eV.", "The mean index rises by 0.0689 from 656 to 486 nm, for an Abbe number of 11.3, which doesn't count, since the crystal absorbs at or near those wavelengths.", "Sunlight (AM1.5G) offers 12.8 mA/cm² above the band gap of 2.08 eV, of which a film 500 nm thick on a mirror, with no reflection at its front, absorbs 5.4. With only the radiative loss of a perfect absorber with that gap, a film's efficiency would be 8.8%. That is as uncertain as the absorption near the edge.", "The shift exceeds the gap that it corrects, so the strength of the absorption near the edge is uncertain.", "A weaker band lies below the main absorption, and the onset at 1 per μm may be either's.", "The remaining notes are on the crystal's structure and ground state.", "The crystal lies 68 meV per atom above another structure of this formula, one built by analogy in space group P2_12_12_1.", "In r²SCAN, a gap as narrow as this crystal's is often half the real one, or less."]}, "run_times": {"this_property": ["HSE06 single point (14 atoms, 4×4×4 k-mesh): 25 s on 16 vCPUs (Intel Xeon).", "r²SCAN single point with independent-particle optics (14 atoms, 5×5×5 k-mesh, 121 bands, k·p interpolation between the k-points): 2.1 min on 4 vCPUs (Intel Xeon).", "r²SCAN single point with independent-particle optics (14 atoms, 5×5×5 k-mesh, 1 k-point for the optics, 28 empty bands): 33 s on 4 vCPUs (Intel Xeon).", "Together these used 17 vCPU-minutes."]}}